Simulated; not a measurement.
{"formula": "BeO", "crystal": "BeO", "space_group": "P6_3mc", "property": "how much a point defect lowers the lattice thermal conductivity", "of": {"defect": "Zn on Be's site", "site": "2b (0.3333, 0.6667, 0.0001)", "charge": 0, "unpaired_electrons": 0, "guest's_distance_from_that_site_in_r²SCAN_Å": 0.0, "masses_amu": {"Zn": 65.4, "Be": 9.0}, "1e20_per_cm3_as_percent_of_the_atoms": 0.069}, "series": ["Defects on Be's site in BeO, at a charge of 0, as scatterers of heat", "Zn on Be's site in BeO, at each charge, as a scatterer of heat", "Zn on Be's site in different crystals, at a charge of 0, as a scatterer of heat"], "method": {"programs": "VASP 6.6.1 for the forces, phono3py 4.13 for three-phonon scattering and the Boltzmann equation, FourPhonon 1.3 for four-phonon scattering, and our own scripts for the sum over the three lowest branches, isotope scattering (by Tamura's formula), relaxations, force constants and T-matrix", "steps": ["The defect's spin and starting structure were taken from a separate search of ours in VASP, among several structures. By that search's energies in r²SCAN, set against HSE06's band edges, this is its stable charge for Fermi levels from 0.91 to 8.66 eV above the valence-band top, in a gap of 9.56 eV.", "It was relaxed in r²SCAN in supercells of 72 and 192 sites, and from r²SCAN's structure in HSE06 and in PBEsol in 72, each at that method's own lattice constants. Since one k-point can distort a defect in the small supercell, r²SCAN relaxed it there with 3 symmetric ones, and the force that one alone then leaves was taken out of the other two methods' relaxations. Its distances and stretching constants are given for the large supercell in r²SCAN, and for the small one in the other two.", "In each of those, force constants were calculated for the guest and its first neighbours, and for any far-moved or spin-bearing atoms and their neighbours, by moves of ±0.02 Å, with symmetry used for equivalent atoms. In r²SCAN's small supercell that was done for the nearest 18 atoms, out to about the second neighbours, and every method takes the outer ones' part from there. HSE06 and PBEsol take the change from the small supercell to the large one from r²SCAN. Further out, to about 7 Å, the change in the force constants comes from the defect's strain and the pure crystal's third-order constants.", "Each phonon's rate of scattering is the T-matrix's, which holds to all orders for one defect in an endless crystal (after Mingo and others, 2010). It's averaged over the defect's orientations, multiplied by the concentration, and added to the phonon's other rates. A rate that is given for a frequency is a weighted mean over the phonons within about 12% of it, each scaled to it as the fourth power (or within about 20% and as the square, for the pure crystal's). So near a sharp resonance it can be far from the rate at that very frequency. Mass and bonds interfere, so their separate parts don't add up to the whole. A resonance here is a frequency at which one scattering channel's phase shift rises through an odd multiple of π/2, where that channel scatters as strongly as it can. It may be sharp or very broad, and is counted only if the shift goes on by at least 0.1π before it falls back. The shifts are found with the crystal's spectrum smoothed over about 0.2% of its highest frequency, so a resonance that needs a sharper feature of that spectrum, such as a flat band's edge, isn't counted. In 200 tests on coarser grids of frequencies and wavevectors, 96% gave the same result within 3%. In the others the lowest resonance moved by up to 60%, or was found on only one grid.", "The pure crystal was relaxed in each method, at 0 K and with no thermal expansion. HSE06's was relaxed in r²SCAN with the hybrid's change in the forces and stress added, as found in a supercell of 72 atoms.", "Its harmonic force constants come from moving each atom by ±0.02 Å, in r²SCAN in a supercell of 192 atoms. HSE06's and PBEsol's are those, plus the method's own difference from r²SCAN in 72 atoms. Each supercell has one k-point, away from Γ, and a cutoff of 420 eV. The dipoles' long-range part has VASP's Born charges in PBEsol, and the electronic permittivity in r²SCAN from our DFT code. It's multiplied by 0.97 in HSE06 and 0.87 in PBEsol, as fitted to their distant force constants.", "Its third- and fourth-order constants were fitted to the forces in small, randomly shaken supercells, in r²SCAN and in PBEsol. HSE06 has no fit of its own. It takes r²SCAN's, with the third order multiplied by 1.06, the ratio of the two methods' cubic forces in one shaken supercell.", "The conductivity is the lattice's alone, with three-phonon, four-phonon and natural isotope scattering, and is a mean over directions unless one is named. Relaxation times were summed over a mesh of 10,625 wavevectors, except in the three lowest branches, which our own script summed over 6,000 distinct ones that crowd towards Γ. There the three- and four-phonon rates are interpolated, with the three-phonon ones near Γ calculated on meshes two and four times as fine. For longer waves than were calculated, both are taken to fall as the square of the frequency. What the full solution of the Boltzmann equation adds to the relaxation times' result was taken from a mesh of 2,025 wavevectors, and the tunnelling between branches was added."], "known_error": "This method missed our pass mark against measurements at 300 K. For 11 impurities that give few free carriers, r²SCAN's added thermal resistivity is typically off by a factor of 1.6, either way, where the mark was 1.5. The worst three are off by 2.5 to 3, and the conductivity itself typically by 22%. Of 21 pairs of their samples that differ clearly, 15 are in the right order. A twelfth impurity gave no result. No oxide is in that check. The change in the force constants is cut off beyond the nearest atoms, in every method alike. Against r²SCAN's own forces for a frozen sound wave, on ten dopants, that put the bonds' part of the scattering off by about 10% in the middle of the acoustic band, and by a typical factor of 1.5 (2.7 at worst) at the lowest frequencies tested, either way. Against published calculations of 12 defects, r²SCAN's added resistivity is within 40% for nine. For three shallow dopants it's about two to four times smaller than theirs, which we haven't explained."}, "results": {"r²SCAN": {"mean_conductivity_at_300_K_W_per_m_K": {"pure": 348, "1e17 per cm³": 347, "1e18 per cm³": 342, "1e19 per cm³": 302, "1e20 per cm³": 166, "1e21 per cm³": 43.7}, "defects_per_cm3_that_lower_it_by": {"a tenth": 6.9e+18, "half": 8.9e+19}, "with_1e20_defects_per_cm3": {"fall_at_300_K_percent": 52, "added_thermal_resistivity_at_300_K_m_K_per_kW": 3.2, "conductivity_at_300_K_with_part_of_the_scattering_W_per_m_K": {"the change of mass alone": 187, "the change of the bonds alone": 223}, "other_conductivities_W_per_m_K": {"across c, at 300 K": {"pure": 346, "with_defects": 162}, "along c, at 300 K": {"pure": 353, "with_defects": 173}, "at 200 K": {"pure": 692, "with_defects": 206}, "at 400 K": {"pure": 228, "with_defects": 136}, "at 600 K": {"pure": 131, "with_defects": 95.2}, "with boundaries that limit free paths to 20 nm, at 300 K": {"pure": 55.0, "with_defects": 44.7}, "with boundaries that limit free paths to 100 nm, at 300 K": {"pure": 155, "with_defects": 95.4}, "with boundaries that limit free paths to 1000 nm, at 300 K": {"pure": 291, "with_defects": 141}}, "below_which_half_of_the_heat_is_carried_by_relaxation_times_at_300_K": {"frequency_THz": {"pure": 11}, "free_path_nm": {"pure": 87}}, "mean_scattering_rates_of_phonons_at_300_K_per_ns": {"3 THz": {"by_the_defects": 6.5, "by_their_mass_alone": 3.2, "by_their_bonds_alone": 0.35, "in_the_pure_crystal": 11}, "4 THz": {"by_the_defects": 88, "by_their_mass_alone": 17, "by_their_bonds_alone": 1.3, "in_the_pure_crystal": 22}, "6 THz": {"by_the_defects": 160, "by_their_mass_alone": 360, "by_their_bonds_alone": 11, "in_the_pure_crystal": 56}, "8 THz": {"by_the_defects": 68, "by_their_mass_alone": 110, "by_their_bonds_alone": 81, "in_the_pure_crystal": 85}, "12 THz": {"by_the_defects": 76, "by_their_mass_alone": 52, "by_their_bonds_alone": 70, "in_the_pure_crystal": 73}, "16 THz": {"by_the_defects": 89, "by_their_mass_alone": 65, "by_their_bonds_alone": 45, "in_the_pure_crystal": 89}}}, "lowest_resonance": {"frequency_THz": 4.8}, "the_guest's_neighbours": [{"to": "4 O", "distance_Å": 1.88, "stretching_constant_eV_per_Å2": 12.2}], "Be's_neighbours_in_the_pure_crystal": [{"to": "3 O", "distance_Å": 1.64, "stretching_constant_eV_per_Å2": 5.0}, {"to": "1 O", "distance_Å": 1.65, "stretching_constant_eV_per_Å2": 4.6}], "principal_stiffnesses_against_moving_that_atom_alone_eV_per_Å2": {"Zn": [19.6, 20.2, 20.2], "Be in the pure crystal": [15.8, 16.9, 16.9]}}, "HSE06": {"mean_conductivity_at_300_K_W_per_m_K": {"pure": 377, "1e17 per cm³": 377, "1e18 per cm³": 370, "1e19 per cm³": 325, "1e20 per cm³": 176, "1e21 per cm³": 46.7}, "defects_per_cm3_that_lower_it_by": {"a tenth": 6.6e+18, "half": 8.5e+19}, "with_1e20_defects_per_cm3": {"fall_at_300_K_percent": 53, "added_thermal_resistivity_at_300_K_m_K_per_kW": 3.0, "conductivity_at_300_K_with_part_of_the_scattering_W_per_m_K": {"the change of mass alone": 196, "the change of the bonds alone": 238}, "other_conductivities_W_per_m_K": {"across c, at 300 K": {"pure": 374, "with_defects": 172}, "along c, at 300 K": {"pure": 385, "with_defects": 184}, "at 200 K": {"pure": 749, "with_defects": 218}, "at 400 K": {"pure": 249, "with_defects": 145}, "at 600 K": {"pure": 146, "with_defects": 104}, "with boundaries that limit free paths to 20 nm, at 300 K": {"pure": 56.8, "with_defects": 46.1}, "with boundaries that limit free paths to 100 nm, at 300 K": {"pure": 162, "with_defects": 99.4}, "with boundaries that limit free paths to 1000 nm, at 300 K": {"pure": 312, "with_defects": 148}}, "below_which_half_of_the_heat_is_carried_by_relaxation_times_at_300_K": {"frequency_THz": {"pure": 11}, "free_path_nm": {"pure": 92}}, "mean_scattering_rates_of_phonons_at_300_K_per_ns": {"3 THz": {"by_the_defects": 6.4, "by_their_mass_alone": 3.0, "by_their_bonds_alone": 0.36, "in_the_pure_crystal": 12}, "4 THz": {"by_the_defects": 86, "by_their_mass_alone": 16, "by_their_bonds_alone": 1.3, "in_the_pure_crystal": 22}, "6 THz": {"by_the_defects": 160, "by_their_mass_alone": 340, "by_their_bonds_alone": 11, "in_the_pure_crystal": 51}, "8 THz": {"by_the_defects": 67, "by_their_mass_alone": 120, "by_their_bonds_alone": 83, "in_the_pure_crystal": 75}, "12 THz": {"by_the_defects": 76, "by_their_mass_alone": 52, "by_their_bonds_alone": 71, "in_the_pure_crystal": 73}, "16 THz": {"by_the_defects": 91, "by_their_mass_alone": 74, "by_their_bonds_alone": 45, "in_the_pure_crystal": 85}}}, "lowest_resonance": {"frequency_THz": 4.8}, "the_guest's_neighbours": [{"to": "3 O", "distance_Å": 1.87, "stretching_constant_eV_per_Å2": 13.0}, {"to": "1 O", "distance_Å": 1.87, "stretching_constant_eV_per_Å2": 12.0}], "Be's_neighbours_in_the_pure_crystal": [{"to": "3 O", "distance_Å": 1.64, "stretching_constant_eV_per_Å2": 5.5}, {"to": "1 O", "distance_Å": 1.65, "stretching_constant_eV_per_Å2": 5.1}], "principal_stiffnesses_against_moving_that_atom_alone_eV_per_Å2": {"Zn": [19.0, 20.1, 20.1], "Be in the pure crystal": [16.7, 17.8, 17.8]}}, "PBEsol": {"mean_conductivity_at_300_K_W_per_m_K": {"pure": 366, "1e17 per cm³": 366, "1e18 per cm³": 359, "1e19 per cm³": 317, "1e20 per cm³": 175, "1e21 per cm³": 47.9}, "defects_per_cm3_that_lower_it_by": {"a tenth": 6.7e+18, "half": 9e+19}, "with_1e20_defects_per_cm3": {"fall_at_300_K_percent": 52, "added_thermal_resistivity_at_300_K_m_K_per_kW": 3.0, "conductivity_at_300_K_with_part_of_the_scattering_W_per_m_K": {"the change of mass alone": 189, "the change of the bonds alone": 238}, "other_conductivities_W_per_m_K": {"across c, at 300 K": {"pure": 362, "with_defects": 170}, "along c, at 300 K": {"pure": 376, "with_defects": 184}, "at 200 K": {"pure": 738, "with_defects": 222}, "at 400 K": {"pure": 241, "with_defects": 143}, "at 600 K": {"pure": 140, "with_defects": 101}, "with boundaries that limit free paths to 20 nm, at 300 K": {"pure": 55.7, "with_defects": 45.4}, "with boundaries that limit free paths to 100 nm, at 300 K": {"pure": 158, "with_defects": 97.7}, "with boundaries that limit free paths to 1000 nm, at 300 K": {"pure": 301, "with_defects": 145}}, "below_which_half_of_the_heat_is_carried_by_relaxation_times_at_300_K": {"frequency_THz": {"pure": 10}, "free_path_nm": {"pure": 91}}, "mean_scattering_rates_of_phonons_at_300_K_per_ns": {"3 THz": {"by_the_defects": 7.8, "by_their_mass_alone": 3.5, "by_their_bonds_alone": 0.34, "in_the_pure_crystal": 12}, "4 THz": {"by_the_defects": 130, "by_their_mass_alone": 20, "by_their_bonds_alone": 1.3, "in_the_pure_crystal": 22}, "6 THz": {"by_the_defects": 120, "by_their_mass_alone": 340, "by_their_bonds_alone": 12, "in_the_pure_crystal": 49}, "8 THz": {"by_the_defects": 61, "by_their_mass_alone": 100, "by_their_bonds_alone": 94, "in_the_pure_crystal": 70}, "12 THz": {"by_the_defects": 77, "by_their_mass_alone": 57, "by_their_bonds_alone": 64, "in_the_pure_crystal": 74}, "16 THz": {"by_the_defects": 90, "by_their_mass_alone": 75, "by_their_bonds_alone": 39, "in_the_pure_crystal": 94}}}, "lowest_resonance": {"frequency_THz": 4.7}, "the_guest's_neighbours": [{"to": "3 O", "distance_Å": 1.87, "stretching_constant_eV_per_Å2": 12.2}, {"to": "1 O", "distance_Å": 1.88, "stretching_constant_eV_per_Å2": 11.4}], "Be's_neighbours_in_the_pure_crystal": [{"to": "3 O", "distance_Å": 1.65, "stretching_constant_eV_per_Å2": 5.6}, {"to": "1 O", "distance_Å": 1.65, "stretching_constant_eV_per_Å2": 5.1}], "principal_stiffnesses_against_moving_that_atom_alone_eV_per_Å2": {"Zn": [17.9, 18.6, 18.6], "Be in the pure crystal": [16.0, 17.0, 17.0]}}}, "agreement": "At 300 K, 1e20 of these defects per cm³ lower the mean conductivity by 52% in r²SCAN, 53% in HSE06 and 52% in PBEsol. So the methods agree closely on the added resistivity, whose largest value is 1.06 times the smallest. Beside that of the Be that it replaces, the guest's mean stiffness is 21% higher in r²SCAN, 13% higher in HSE06 and 10% higher in PBEsol. In every method the change of mass alone scatters more than that of the bonds. The lowest resonance is at 4.8 THz in r²SCAN, 4.8 THz in HSE06 and 4.7 THz in PBEsol.", "structure": {"host": {"cell_in_Å": {"r²SCAN": {"a": 2.693, "c": 4.374}, "HSE06": {"a": 2.684, "c": 4.36}, "PBEsol": {"a": 2.694, "c": 4.376}}, "sites_in_r²SCAN": [["Be", "2b", 0.3333, 0.6667, 0.0001], ["O", "2b", 0.3333, 0.6667, 0.3779]], "starting_structure": "a measured one from the Crystallography Open Database"}, "the_guest's_place_in_r²SCAN_as_fractions_of_the_cell": [0.334, 0.667, 0.0], "nearby_atoms_in_r²SCAN_in_Å_from_the_guest_with_x_along_a_and_y_in_the_plane_of_a_and_b": [["Zn", 0.0, 0.0, 0.0], ["O", 0.0, 0.0, 1.88], ["O", 1.54, -0.89, -0.61], ["O", 0.0, 1.78, -0.61], ["O", -1.54, -0.89, -0.61], ["O", 0.0, 0.0, -2.69], ["Be", 1.39, -0.8, -2.23], ["Be", 0.0, 1.6, -2.23], ["Be", 2.74, -0.02, -0.01], ["Be", 1.36, 2.38, -0.01], ["Be", -1.39, -0.8, -2.23], ["Be", 1.37, -0.79, 2.25], ["Be", -1.36, 2.38, -0.01], ["Be", 0.0, 1.58, 2.25], ["Be", 1.38, -2.37, -0.01], ["Be", -2.75, -0.02, -0.01], ["Be", -1.37, -0.79, 2.25], ["Be", -1.39, -2.37, -0.01]]}, "notes": {"on all the methods": ["These values are for this defect alone, spread at random, with no clusters or precipitates. The higher concentrations may be far more than the crystal can dissolve.", "Spin–orbit coupling is left out.", "In r²SCAN, the added resistivity at 1e20 per cm³ changes by 0.98% without the finest mesh of wavevectors, by relaxation times, and by 0.42% if the second neighbours' own force constants come from the strain alone.", "The pure crystal's own force constants and scattering rates were calculated once beforehand, in 112 core-hours, which the runs below leave out."]}, "run_times": ["r²SCAN relaxation in VASP (72 atoms): 623 s on 32 vCPUs (Intel Xeon).", "r²SCAN relaxation in VASP, 2 runs (72 to 192 atoms): 239 to 1,472 s each on 16 vCPUs (AMD EPYC).", "r²SCAN force constants in VASP, 3 runs (72 to 192 atoms): 829 to 2,074 s each on 16 vCPUs (AMD EPYC, Intel Xeon).", "the change in the force constants, and the supercell's stability, 4 runs: 1 to 2 s each on 4 vCPUs (AMD EPYC, Intel Xeon).", "the T-matrix, and the Boltzmann equation in phono3py, 3 runs: 190 to 292 s each on 16 vCPUs (AMD EPYC, Intel Xeon).", "the scattering's phase shifts, for any resonances, 3 runs: 88 to 98 s each on 16 vCPUs (AMD EPYC).", "HSE06 relaxation in VASP (72 atoms): 289 s on 16 vCPUs (AMD EPYC).", "HSE06 force constants in VASP (72 atoms): 1,834 s on 16 vCPUs (AMD EPYC).", "PBEsol relaxation in VASP (72 atoms): 44 s on 16 vCPUs (AMD EPYC).", "PBEsol force constants in VASP (72 atoms): 308 s on 16 vCPUs (AMD EPYC)."]}